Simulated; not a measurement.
{"formula": "CaMg3Pd", "space_group": "Cmmm", "property": "Bader charges", "method": {"name": "r²SCAN, with Bader's analysis of the density", "program": "our DFT code", "known_error": "In our tests on over 100 crystals, our DFT code's and VASP's mean charges of an element differed by 0.01 e in the median, and by about 0.3 e at most, in perchlorates, where our DFT code's match a calculation with all the electrons."}, "notes": ["Sites are numbered by element in the order of the structure's list, and are given only where an element's atoms differ by 0.05 e or more.", "A Bader charge is not an oxidation state: in a salt it's usually smaller, and in an alloy it also counts how the atoms share the space.", "Our own script averages the atoms' charges, and gives any maximum of the density on a bond between two like atoms of a non-metal or metalloid to those atoms.", "Electrons between the atoms, as in an electride, count as an atom's unless the density has a maximum there."], "values": {"mean_charges_e": {"Ca": 1.3, "Mg": 0.75, "Pd": -3.55}, "charges_of_unlike_sites_e": {"Mg1": 1.18, "Mg2": 1.37, "Mg3": 0.49}, "mean_basin_volumes_Å3": {"Ca": 16.8, "Mg": 16.9, "Pd": 49.0}}, "structure": {"cell": {"a": 8.652, "b": 12.667, "c": 4.253}, "sites": [["Ca", "4i", 0, 0.2934, 0], ["Mg", "2a", 0, 0, 0], ["Mg", "2c", 0.5, 0, 0.5], ["Mg", "8q", 0.1968, 0.1225, 0.5], ["Pd", "4g", 0.3104, 0, 0]], "relaxed_in": "r²SCAN", "starting_structure": "a calculated one from the Alexandria database"}, "ground_state": {"method": "r²SCAN", "program": "our DFT code", "energy_above_hull_meV_per_atom": 9, "magnetic_order": "none"}, "run_times": {"this_property": ["Our DFT code, r²SCAN single point with Bader charges (10 atoms, 384 k-points): 29 s on 4 vCPUs (AMD EPYC)."]}}